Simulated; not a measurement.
{"formula": "KMgP3O9", "space_group": "P-6c2", "property": "point defect", "of": {"defect": "Mg vacancy"}, "method": {"name": "HSE06 supercell at one k-point, with the atoms held where r²SCAN left them after a search in PBEsol, and corrected for its size", "program": "VASP 6.6.1, with our DFT code for the band gap and the permittivities, and pydefect 0.10.1 for the correction", "known_error": "This sort of defect wasn't checked systematically, but donors' levels deeper than 0.1 eV were 0.3 eV from measured ones on average, and anion vacancies' 0.5 eV; it binds localised holes less deeply than our study in r²SCAN, by up to 2 eV in the widest gaps."}, "notes": ["Charges from +2 to −2 were calculated, in a supercell of 84 atoms whose images lie 9.8 Å apart. There, at one mean-value k-point, away from Γ, VASP relaxed 34 defect structures with PBEsol, and then, with r²SCAN, the best at each charge that the defect held. A relaxation stops, often at its first step in the second functional, once it is predicted to gain under 4 meV more in the first or 8 meV in the second, and that gain is counted. One that runs out of steps may have up to 50 meV left. The size correction (after Kumagai and Oba) uses a static permittivity of 4.9 to 5.3 by axis.", "The remaining notes are on the crystal's structure and ground state.", "A real form can lie above another if it is made at high pressure or temperature. DFT can also misrank two forms, as r²SCAN puts rutile above anatase, and hcp Co above bcc.", "The gap in r²SCAN is typically 20 to 30% too narrow, by our tests."], "caution": "Some of these results are doubtful; see the notes after them.", "structure": {"cell": {"a": 6.623, "c": 9.822}, "sites": [["K", "2a", 0, 0, 0], ["Mg", "2c", "1/3", "2/3", 0], ["P", "6k", 0.4416, 0.049, 0.25], ["O", "6k", 0.4275, 0.2839, 0.25], ["O", "12l", 0.0741, 0.4115, 0.12]], "relaxed_in": "r²SCAN", "starting_structure": "a measured one from the Crystallography Open Database"}, "values": {"host_band_gap_eV": 7.01, "stable_charges": [0, -1, -2], "further_charges_may_be_stable": true, "transition_levels": [{"charges": "0/-1", "above_valence_band_eV": null, "below_conduction_band_eV": null}, {"charges": "-1/-2", "above_valence_band_eV": 1.61, "below_conduction_band_eV": 5.4}]}, "ground_state": {"method": "r²SCAN", "program": "our DFT code", "energy_above_hull_meV_per_atom": 6, "magnetic_order": "none"}, "notes_on_the_results": {"notes": ["VASP then ran HSE06 on two of the defect's structures and on the perfect cell, with the atoms held. Those are the states that were stable in r²SCAN or might become so, and the hybrid hasn't tested any other charge. The valence-band top is the perfect cell's highest level, moved by r²SCAN's step from its k-point to the true top, and the gap of 7.0 eV is HSE06's by our DFT code.", "As the Fermi level rises through the gap, the defect's charge goes from 0 to −1, then −2. (0/−1) isn't settled: at a charge of 0, a further hole may well be held like the one before it, but this method can't show by how much. (−1/−2) lies 1.61 eV above the valence-band top and 5.40 eV below the conduction-band bottom. It isn't known whether the defect can turn positive.", "Counting from the valence-band top, the study from r²SCAN's energies, in the same gap, has (0/−1) not settled; (−1/−2) at 2.88 eV. That study's energy at a charge of −1 isn't plain r²SCAN's, whose self-interaction tends to spread a carrier. The trapped hole's energy is taken from its orbital, as calculated in the same structure without that carrier.", "At a charge of −2, its 6 nearest O (at first 2.07 Å away) move about 0.25 Å outwards. At a charge of −1, with one unpaired electron and 66% of the atoms' spin on one O, its 6 nearest O (at first 2.07 Å away) move by up to 0.4 Å outwards.", "With self-interaction taken out, the study in r²SCAN traps a hole 2.88 eV from the valence-band top, at a charge of −1. Methods can differ by half an eV or more on such a carrier, even on one structure.", "At a charge of +2 at least one starting structure didn't settle, or rearranged the whole cell, and is left out. At a charge of 0 or above, the vacancy's holes can bond the anions around it in many ways. So further starting structures brought those anions together, or moved one towards the empty site. The most promising new structures, if any, were also relaxed in r²SCAN, and count where it finds them clearly lower. A still lower one isn't ruled out.", "The study in r²SCAN has these doubts, which the hybrid hasn't tested. With the Fermi level at the valence-band top, K on Mg's site and a distant vacancy of K together cost 1.1 eV less, so there this vacancy may turn into such a pair.", "HSE06 often makes so wide a gap too narrow, by a few tenths of an eV or, in the widest, by over 2 eV, so levels may lie further from one edge or both than is given, and one just inside the true gap may be missed.", "The remaining notes are on the crystal's structure and ground state.", "The crystal lies 6 meV per atom above another structure of this formula, one from our own calculations in space group R3."]}, "run_times": {"this_property": ["Our DFT code, r²SCAN single point (28 atoms, 48 k-points): 18 s on 4 vCPUs (AMD EPYC).", "Our DFT code, HSE06 single point with band energies (28 atoms, 18 k-points, bands at 1 k-point): 48 s on 16 vCPUs (AMD EPYC).", "Our DFT code, r²SCAN single point with band energies (28 atoms, 75 k-points, bands at 4 k-points): 18 s on 4 vCPUs (AMD EPYC).", "Our DFT code, r²SCAN DFPT Γ-point phonons, permittivity and Born charges with their ground state (28 atoms, 48 k-points, further k-points of its own for the field's response): 70 s on 16 vCPUs (AMD EPYC).", "pydefect, finite-size charge corrections, 42 runs: 2 to 4 s each on 4 vCPUs, summing to 1.9 min.", "Its runs, timed or not, include those on the perfect crystal, and the semilocal search for the defect's structures."]}}